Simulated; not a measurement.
{"property": "core-level binding energies and their shifts (XPS)", "surface": "bare RuAl(110)", "species": "N (nitrogen atom), adsorbed whole. It is bonded to 1 Al and 2 Ru of the surface, in a hollow with no atom of the next layer beneath it.", "structure_from": "r²SCAN+rVV10 in our DFT code relaxed it, after a search with a learned potential. It's the lowest structure found in which the adsorbate stays whole, and its reactions, which may lead lower, weren't searched for. In that functional it lies at -5.81 eV from the clean slab and the free adsorbate.", "series": ["Core levels after adsorption of single atoms on bare RuAl(110), changing the element", "Core levels after adsorption of NHx on bare RuAl(110), changing the number of H", "Core levels after adsorption of N on bare silicides and aluminides, changing the compound"], "slab": "The slab was cut from the bulk crystal, with 4 atomic layers. The lowest 2 are held at the bulk's places. Here its cell has 32 Ru, 32 Al and N in all, on 1.00 nm², which makes 1.00 of the added species per nm².", "definition": "A binding energy is the energy that takes one electron out of that atom's core shell, with the other electrons relaxed and the nuclei held, as in the main line of an X-ray photoelectron spectrum (XPS). It counts from the Fermi level. For a shift from a gas, the clean face's work function is added. A shift is this line less the other, so that a positive one is a higher binding energy. Its initial-state part is the change in the depth of the shell's Kohn–Sham level without a hole, and its final-state part is the rest, which is negative where the hole is better screened. Satellites, multiplets and vibrations are left out.", "method": "Plane-wave PAW DFT in VASP 6.6.1, in r²SCAN, RPBE and PBEsol, all on that one structure, with a cutoff of 450 eV, real-space projectors, Gaussian smearing of 0.15 eV, a Γ-centred 3×3 mesh, and the Coulomb kernel cut off across the vacuum. The PAW files are Ru, Al_GW and N_GW. Each energy is the difference of two self-consistent total energies, with and without the hole (ΔSCF). The hole is spherical and has no spin, and the rest of the core is frozen. The runs have no spin. The electron goes to the Fermi level. Our own classical correction, for a charge and its mirror image with the calculated dipole, takes out the repulsion of the hole's periodic images. Charges are Bader's, from critic2, and count the hole's own. They're only a rough guide to a shift, since a hole makes its atom's basin swell, and the border between two atoms of one element moves easily. So a species' gain of Bader electrons overstates what the hole draws from the slab, most of all where its atom is bonded to the surface. A bond here is a distance within about 0.4 Å of the sum of two covalent radii.", "scale": "The calculation gives only differences, so each functional is made to match one measured line of each element, which no shift depends on: N 1s at 405.52 eV in NH3 gas (as given by Jana and Herbert, 2023); Ru 3d5/2 at 280 eV from the Fermi level in ruthenium (as given by the X-Ray Data Booklet); Al 2p3/2 at 72.7 eV from the Fermi level in aluminium (as given by Preobrajenski et al., 2021).", "known_errors": "Our lab check was on faces of metals, clean and with atoms or small molecules. r²SCAN missed 19 measured shifts of the substrate's own top atoms by 0.07 eV on average, or 20% of their mean size (RPBE by 0.06 eV and PBEsol by 0.06 eV), and by 0.1 at most, and had the right sign in 15 of the 15 of 0.2 eV or more. It missed 34 binding energies by 0.20 eV on average, or 0.05% (RPBE by 0.26 eV and PBEsol by 0.27 eV), and by 0.7 at most. In a change of those from one species or surface to another it missed by 0.29 eV, or 23% of the changes' mean size. That met our own marks. It had no case like this one, with such a species on this sort of substrate, so these values' errors may be larger. The scale of Ru and Al is set in a metallic crystal, and carries over to other materials less well. On such scales r²SCAN's binding energies of gases were off from measurements by -0.1 to +0.1 eV for Sn, -1.2 to -0.3 eV for Ti, -1.1 to -0.3 eV for Cr, +0.3 to +0.4 eV for Fe and +0.2 to +0.9 eV for Co (at most 0.3%), and no other element was tested. A distance between such a line and another element's has that error too, and shifts between like compounds should be surer. On the molecules by which we chose the PAW files, r²SCAN's shifts differed on average from those of all-electron PySCF, whose whole core relaxes, by 0.04 eV for N (1%; 8 molecules; 0.02 eV in the final-state part alone), 0.34 eV for Ru (5%; 3 molecules; 0.07 eV in the final-state part alone) and 0.15 eV for Al (6%; 6 molecules; 0.09 eV in the final-state part alone). In tests on Al, Cu or Ru, a line moved by 0.02 eV on average and 0.07 at most with the holes twice as far apart, at the same coverage (6 holes, in PBEsol); by 0.01 eV on average and 0.02 at most with a finer k-mesh (6 holes, in PBEsol); by 0.04 eV on average and 0.14 at most with a cutoff of 600 eV and exact projectors (6 holes, in r²SCAN). At the top of a tall species the holes' distance moved one by 0.11 eV. No thicker slab of a metal was tested. No shift of a surface species from a free molecule was checked against measurements, and such a one also has the error of the face's vacuum level. The lines are for this coverage, and include the field of the species in the other cells. In three PBEsol tests outside metals, a quarter of the coverage moved a line by 0.14 to 0.37 eV, or 14 to 27% of the species' change to the vacuum level. A line also depends on its structure: bonds 0.02 Å shorter moved one molecule's Hf 4f by 0.22 eV.", "substrate": {"about": "Its own lines are of a hole in a supercell of 128 atoms of the bulk crystal, at the slab's calculated lattice. The scales' crystals have lattices of their own, so even a pure metal's line can differ a little from the one that sets its scale.", "binding_energy_eV": {"Ru 3d5/2": {"r²SCAN": 278.67, "RPBE": 278.71, "PBEsol": 278.68}, "Al 2p3/2": {"r²SCAN": 71.62, "RPBE": 71.71, "PBEsol": 71.67}}, "clean_face's_work_function_eV": {"r²SCAN": 4.75, "RPBE": 4.58, "PBEsol": 4.8}, "work_function_with_the_species_in_r²SCAN_eV": 4.87}, "lines": [{"line": "N 1s", "atom": "N1", "which_is": "N, bonded to 2 Ru and Al of the surface", "atoms_like_it_with_itself": 1, "bond_lengths_ang": {"surface Ru": [1.84, 1.85], "surface Al": [2.02]}, "height_over_the_clean_face's_outermost_heavy_atom_ang": 1.1, "binding_energy_eV": {"r²SCAN": 396.89, "RPBE": 396.98, "PBEsol": 397.19}, "shifts": [{"from": "free NH3's N bonded to 3 H", "eV": {"r²SCAN": -3.88, "RPBE": -3.96, "PBEsol": -3.53}, "initial-state_part_in_r²SCAN_eV": 2.1, "final-state_part_in_r²SCAN_eV": -5.98}], "in_r²SCAN": {"bader_charge_without_and_with_the_hole_e": [-1.08, -1.07], "species'_gain_of_bader_electrons_with_the_hole": 0.98, "correction_for_the_hole's_images_already_included_eV": 0.0}}, {"line": "Ru 3d5/2", "atom": "Ru2", "which_is": "surface Ru bonded to 6 Al and 4 Ru, and to N of the species", "atoms_like_it_with_itself": 2, "bond_lengths_ang": {"Al": [2.59, 2.61, 2.62, 2.65, 2.69, 2.7], "Ru": [2.86, 2.98, 2.99, 3.0], "species N": [1.85]}, "height_over_the_clean_face's_outermost_heavy_atom_ang": 0.1, "binding_energy_eV": {"r²SCAN": 279.39, "RPBE": 279.38, "PBEsol": 279.36}, "shifts": [{"from": "the substrate's own line", "eV": {"r²SCAN": 0.73, "RPBE": 0.68, "PBEsol": 0.67}, "initial-state_part_in_r²SCAN_eV": 0.78, "final-state_part_in_r²SCAN_eV": -0.05}], "in_r²SCAN": {"bader_charge_without_and_with_the_hole_e": [-1.01, -1.0], "correction_for_the_hole's_images_already_included_eV": 0.0}}, {"line": "Al 2p3/2", "atom": "Al3", "which_is": "surface Al bonded to 6 Ru and 3 Al, and to N of the species", "atoms_like_it_with_itself": 1, "bond_lengths_ang": {"Ru": [2.5, 2.5, 2.58, 2.58, 2.69, 2.69], "Al": [2.88, 3.0, 3.0], "species N": [2.02]}, "height_over_the_clean_face's_outermost_heavy_atom_ang": 0.0, "binding_energy_eV": {"r²SCAN": 72.21, "RPBE": 72.27, "PBEsol": 72.25}, "shifts": [{"from": "the substrate's own line", "eV": {"r²SCAN": 0.59, "RPBE": 0.56, "PBEsol": 0.58}, "initial-state_part_in_r²SCAN_eV": 0.7, "final-state_part_in_r²SCAN_eV": -0.11}], "in_r²SCAN": {"bader_charge_without_and_with_the_hole_e": [1.91, 0.74], "correction_for_the_hole's_images_already_included_eV": 0.0}}], "agreement_of_the_functionals": {"shifts_whose_sign_they_agree_on": 3, "shifts_whose_sign_they_disagree_on": 0, "their_mean_span": "0.17 eV, or 10% of the shifts' mean size"}, "clean_face's_top_atoms'_binding_energies_in_r²SCAN_eV": ["Ru bonded to 6 Al and 4 Ru, 0.0 Å deep: 278.53", "Al bonded to 6 Ru and 4 Al, 0.0 Å deep: 71.71", "Al bonded to 8 Ru and 6 Al, 2.1 Å deep: 71.68", "Ru bonded to 8 Al and 6 Ru, 2.1 Å deep: 278.81"], "structure": {"about": "In Å, with z along the outward normal. The atoms with lines are numbered, and the rest of the species and the slab's nearest atoms follow.", "cell_ang": [[11.907, 0.0, 0.0], [-5.954, 8.42, 0.0], [0.0, 0.0, 18.0]], "atoms": ["N1 0.00 0.00 0.00", "Ru2 -1.43 -0.56 -1.02", "Al3 -0.01 1.72 -1.05", "Ru 1.43 -0.56 -1.03", "Ru -1.53 3.70 -1.09", "Ru 1.51 3.71 -1.09", "Ru -1.49 1.53 -3.15", "Ru 1.48 1.53 -3.15", "Al -2.97 -2.64 -1.07", "Al -0.01 -0.55 -3.21", "Al -3.00 1.55 -1.11", "Al 0.00 -2.79 -1.13", "Al -3.02 -0.55 -3.21", "Al -0.01 3.66 -3.18", "Ru -1.49 -2.64 -3.17", "Ru -4.44 -0.55 -1.07", "Al 2.98 1.56 -1.11"]}, "run_times": ["the ground state of a slab in VASP, in PBEsol and then RPBE and then r²SCAN (65 atoms): 531 s on 16 vCPUs (AMD EPYC).", "a core hole of a slab in VASP, in PBEsol and then RPBE and then r²SCAN, 3 runs (65 atoms): 570 to 863 s each on 16 vCPUs (AMD EPYC)."]}